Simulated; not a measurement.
{"formula": "CaZn2Sb2", "space_group": "P-3m1", "property": "refractive index and optical absorption", "method": {"name": "r²SCAN+rVV10 by independent particles, moved to HSE06's gap, without excitons, local fields, phonons or spin–orbit coupling", "program": "dft", "known_error": "In our test on PbTe, whose gap spin–orbit coupling nearly closes, this method falsely made it a solar cell of 28% efficiency."}, "notes": ["The remaining notes are on the crystal's structure and ground state.", "With spin–orbit coupling a gap in r²SCAN+rVV10 is usually too narrow, so it needn't be nearer the real one than the gap without."], "caution": "Some of these results are doubtful; see the notes after them.", "values": {"refractive_index_at_long_wavelengths": 3.59, "electronic_permittivity": 12.9, "refractive_index_at_589_nm": 4.42, "refractive_index_at_589_nm_by_polarisation": {"across c": 4.33, "along c": 4.61}, "birefringence_at_long_wavelengths": 0.13, "birefringence_at_589_nm": 0.28, "abbe_number": null, "onset_of_direct_absorption_at_1_per_μm_eV": 1.1, "onset_above_band_gap_eV": 0.59, "onset_of_direct_absorption_at_10_per_μm_eV": 2.15, "direct_absorption_at_589_nm_per_μm": 8.5, "efficiency_of_an_ideal_solar_cell_0.5_μm_thick_by_direct_absorption_percent": 10.8}, "structure": {"cell": {"a": 4.42, "c": 7.414}, "sites": [["Ca", "1a", 0, 0, 0], ["Zn", "2d", "1/3", "2/3", 0.3683], ["Sb", "2d", "1/3", "2/3", 0.7421]], "relaxed_in": "r²SCAN+rVV10", "starting_structure": "a measured one from the Crystallography Open Database"}, "ground_state": {"method": "r²SCAN+rVV10", "program": "dft", "energy_above_hull_meV_per_atom": 0, "magnetic_order": "none"}, "notes_on_the_results": {"notes": ["Spin–orbit coupling takes much of HSE06's gap, so this spectrum, which lacks it, may be far from the real one.", "Every transition is moved up by 0.35 eV, which makes the least direct gap 0.51 eV, as in HSE06. That is also its band gap.", "The transition across r²SCAN+rVV10's least direct gap, at Γ, is forbidden or nearly so: its Kane energy 2|p|²/m is under 0.01 eV. The first transition at that point whose mean Kane energy is 1 eV or more lies 1.49 eV higher.", "Direct absorption that is under 1 per μm, but can still matter in a thick piece, begins at the least direct gap of 0.51 eV.", "Some polarisation reaches 1 per μm at 0.80 eV, and at 1.74 eV all of them do, a spread of 0.93 eV. By axis, it is first reached at 0.80 eV across c and 1.74 eV along c.", "Up to 8 eV, the mean ε₂, smoothed, has a peak of 28 at 3.5 eV.", "Light of 589 nm lies above the direct gap, so the index there is the real part of a complex one, which we haven't tested and which can change fast with the wavelength. The mean index rises by 0.5355 from 656 to 486 nm, for an Abbe number of 6.4, which doesn't count, since the crystal absorbs at or near those wavelengths.", "Sunlight (AM1.5G) offers 66.5 mA/cm² above the band gap of 0.51 eV, of which a film 500 nm thick on a mirror, with no reflection at its front, absorbs 48.6. With only the radiative loss of a perfect absorber with that gap, a film's efficiency would be 10.8%. That is as uncertain as the absorption near the edge.", "The shift exceeds the gap that it corrects, so the strength of the absorption near the edge is uncertain. If p, d or f levels of Sb form a band edge, spin–orbit coupling mixes them, which can brighten a weak or forbidden transition, though not one that parity forbids, and can shrink the spread between polarisations.", "Spin–orbit coupling, which is left out, narrows the least direct gap by 0.25 eV, and may move the onsets by as much. The absorption at 589 nm could then be much stronger. A solar cell's efficiency could be far from this one.", "Spin–orbit coupling may invert these bands, which would make this spectrum's edge false.", "The onsets share the error of HSE06's gap. In our tests on 27 semiconductors to which it gave under 1 eV, HSE06 missed the measured gap by 0.2 eV on average.", "The remaining notes are on the crystal's structure and ground state.", "In r²SCAN+rVV10, a gap as narrow as this crystal's is often half the real one, or less."]}, "run_times": {"this_property": ["HSE06 single point (5 atoms, 144 k-points): 30 s on 16 vCPUs (Intel Xeon).", "HSE06 single point with band energies (5 atoms, 144 k-points, bands at 4 k-points): 2.2 min on 16 vCPUs (Intel Xeon).", "r²SCAN+rVV10 single point with independent-particle optics, 2 runs (5 atoms, 288 k-points): 9 s (1 k-point for the optics, 13 empty bands) and 50 s (29 empty bands) on 4 vCPUs.", "Together these used 47 vCPU-minutes."]}}